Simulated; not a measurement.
{"subject": "Diffusion of one Na adatom on monolayer 1T-SnS₂", "series": ["Adatoms on monolayer 1T-SnS₂, in which the adatom changes", "Na adatoms on free-standing monolayers, in which the monolayer changes"], "substrate": "The cell has Sn₁₆S₃₂ and one adatom, in 14.62 × 14.62 Å at 60°, and is 18.4 Å high. The sheet is free-standing, with no atom held, and its unstrained r²SCAN+rVV10 lattice constant is 3.655 Å. The clean slab was relaxed in each semilocal method, also from one random shake, which found nothing lower by over 0.02 eV.", "method": {"r²SCAN+rVV10": "Plane-wave PAW in the DFT code, with a cutoff of 450 eV (the middle of a smooth one), 2 × 2 k-points centred on Γ, Gaussian smearing of 0.01 eV extrapolated to zero, and a dipole correction. Spin is collinear, with a free moment. Each site and saddle is converged to 0.03 eV/Å on DFT's own forces, and each saddle's DFT curvature along its path is negative or nearly zero, unless a doubt says otherwise. Forces had an SCF tolerance of 1e-6 eV an atom, which is looser than the default. Each energy had the default, and the program's search for lower electronic states.", "rev-vdW-DF2": "Converged in the same way at its own lattice constant (+0.8%), with a cutoff of 420 eV. Its points began at r²SCAN+rVV10's, and it had no search of its own for other sites or paths.", "PBEsol": "Converged in the same way at its own lattice constant (-0.3%), with a cutoff of 420 eV. Its points began at r²SCAN+rVV10's, and it had no search of its own for other sites or paths.", "HSE06+D3(BJ)": "Single points on r²SCAN+rVV10's structures, at 420 eV, with the search for lower electronic states. D3 has its published weights, under which its coefficients can jump along a path, so the barriers are HSE06's without it. Only each route's highest saddle was repeated.", "search": "The learned potential PET-MAD-S v1.6.0, corrected to this case's 16 r²SCAN+rVV10 points, proposed the structures. From 8 unlike places it found 2 sites and traced 1 path between sites. Exchange with the surface's atoms isn't covered. Every energy here is DFT's, but which sites a saddle joins, and the stability of each point in other directions, rest on that corrected potential.", "left_out": "The energies have no zero-point or thermal part, and no spin–orbit coupling. The cell is neutral, and the surface has no defects but those named."}, "known_errors": ["Against 87 measured barriers on flat faces, mostly of metals, r²SCAN+rVV10's median error is 26% (0.08 eV), more often too high than too low, which misses our mark of 20%. Between cases that share an adatom or a substrate and differ by over 0.1 eV, it has the right order in 169 of 186 pairs, with a mean error of 47% of the mean difference. The measurements have errors too, and those of different laboratories sometimes differ severalfold. Only 9 of them aren't on metals (Ge(001), Si(001), TiO2(110), graphene), and there the median error is 31% (0.09 eV), or 26% in PBEsol.", "Against 26 measured adsorption energies of metal atoms, nearly all on metals, r²SCAN+rVV10's median error is 26% (0.53 eV; always guessing the measured median gives 15%), and it binds too strongly in 21. That misses our mark of 10%.", "A harder search from other starts, begun on another potential, was made for 10 random cases of this sort. It changed 1 of 8 barriers by over 0.03 eV (+0.03 eV), and 1 more had a value in only one of the searches. Rearranged structures are only met by chance, and it met one over 0.1 eV below the usual search's lowest in none of those cases. In one its lowest site was 0.4 eV (15%) higher.", "In 5 random cases on sheets, a wider cell changed barriers by a mean of 0.01 eV (2% of their mean size) and at most 0.02 eV, and adsorption energies by a mean of 0.03 eV (1% of their mean size) and at most 0.08 eV. In 1 case the larger cell gave no barrier."], "meanings": "An adsorption energy is from the clean slab and the free atom, and is negative where the atom binds. A barrier for hopping is the highest saddle on the lowest route that was found from the adatom's lowest site to a copy of it, less that site's energy. A structure counts as rearranged, and not as a site, if an atom of the slab has left its place, or if the adatom lies over 2 Å below where it would touch the slab from above (by covalent radii).", "doubts": ["Some of these results are doubtful; see the notes after them."], "energies_eV": {"barrier for hopping, in the easiest direction": {"r²SCAN+rVV10": 0.118, "rev-vdW-DF2": 0.111, "PBEsol": 0.108, "HSE06": 0.112}, "adsorption energy": {"r²SCAN+rVV10": -2.468, "rev-vdW-DF2": -2.45, "PBEsol": -2.454, "HSE06+D3(BJ)": -2.351}}, "agreement_between_methods": ["The barrier for hopping spans 0.010 eV among these 4 methods, or 9% of their mean size.", "The adsorption energy spans 0.117 eV among these 4 methods, or 5% of their mean size.", "They agree on the sign of each energy that more than one of them gives."], "rates_per_second": {"about": "At 25, 100, 250 and 400 °C, for crossing one copy of that saddle from the site that its barrier counts from, by transition-state theory with no tunnelling or recrossing. Every method takes r²SCAN+rVV10's prefactors, which treat the adatom alone, on a held slab, as a quantum harmonic oscillator. The prefactors haven't been checked against measurements, and an error of 0.1 eV in a barrier changes a rate 49-fold at 25 °C and 5.6-fold at 400 °C.", "hopping, in the easiest direction": {"prefactor": "2.6e12, 2.6e12, 2.6e12, 2.6e12 (from vibrations of 3.4, 3.4 and 5.0 THz at the site, and 4.3 and 5.3 THz across the saddle)", "note": "The barrier is under 3 kT from 250 °C in r²SCAN+rVV10, rev-vdW-DF2, PBEsol and HSE06. The motion is then no longer by separate hops, and the rate is only a scale.", "r²SCAN+rVV10": "2.6e10, 6.5e10, 1.9e11, 3.3e11", "rev-vdW-DF2": "3.4e10, 8.1e10, 2.2e11, 3.8e11", "PBEsol": "3.8e10, 8.9e10, 2.3e11, 4.0e11", "HSE06": "3.3e10, 7.9e10, 2.1e11, 3.7e11", "fastest_over_slowest": "1.5, 1.4, 1.2, 1.2"}}, "routes_in_r²SCAN+rVV10": {"barrier for hopping, in the easiest direction": "Routes of this height span the whole plane. On the corrected potential one of them has 2 moves, of 2.1 and 2.1 Å, and advances by (3.7, 0.0) Å."}, "sites_and_saddles_in_r²SCAN+rVV10": {"lowest site": {"place": "the site above a chalcogen of the lower plane", "nearest_neighbours_A": "2 S at 2.77, 1 S at 2.78", "height_over_the_clean_slab's_outermost_atom_A": 1.82, "most_displaced_atom_of_the_slab": "Sn, by 0.05 Å", "adatom's_Bader_charge_e": 0.9, "adatom's_Hirshfeld_moment_muB": 0.0, "cell's_moment_muB": 0.47, "atoms_around_the_adatom_A": "Na 0.00 0.00 0.00; S 1.82 -1.05 -1.81; S -1.82 -1.05 -1.81; S 0.00 2.10 -1.81; Sn 0.00 -2.13 -3.32; Sn -1.84 1.06 -3.31; Sn 1.84 1.07 -3.31"}, "saddle of the hop": {"energy_over_the_lowest_site_eV": 0.118, "place": "1.0 Å from the site above Sn", "nearest_neighbours_A": "2 S at 2.70", "height_over_the_clean_slab's_outermost_atom_A": 1.95, "most_displaced_atom_of_the_slab": "Sn, by 0.11 Å", "adatom's_Bader_charge_e": 0.91, "adatom's_Hirshfeld_moment_muB": 0.0, "cell's_moment_muB": 0.42, "adatom's_rough_share_of_the_motion_along_the_path": 0.97, "atoms_around_the_adatom_A": "Na 0.00 0.00 0.00; S -1.83 0.04 -1.98; S 1.83 0.04 -1.98; S 0.00 -3.07 -1.95; Sn 0.00 -1.02 -3.52; S 0.00 3.17 -1.93"}, "other site 1": {"energy_over_the_lowest_site_eV": 0.025, "place": "the site above Sn", "nearest_neighbours_A": "3 S at 2.78, 1 Sn at 3.43", "height_over_the_clean_slab's_outermost_atom_A": 1.82, "most_displaced_atom_of_the_slab": "Sn, by 0.14 Å", "adatom's_Bader_charge_e": 0.9, "adatom's_Hirshfeld_moment_muB": 0.0, "cell's_moment_muB": 0.49, "atoms_around_the_adatom_A": "Na 0.00 0.00 0.00; S 0.00 -2.08 -1.85; S 1.80 1.04 -1.85; S -1.80 1.04 -1.85; Sn 0.00 0.00 -3.43; S -3.65 -2.11 -1.82; S 3.65 -2.11 -1.82; S 0.00 4.22 -1.82"}}, "clean_surface": {"band_edges_on_a_Γ_centred_3x3_mesh_from_the_vacuum_eV": {"r²SCAN+rVV10": [-7.12, -5.16], "HSE06+D3(BJ)": [-7.41, -4.94]}, "the_same_at_the_k_points_of_the_adatom's_runs,_which_can_miss_the_edges": {"r²SCAN+rVV10": [-7.12, -5.16], "HSE06+D3(BJ)": [-7.41, -4.94]}}, "free_atom": {"moment_muB": {"r²SCAN+rVV10": 1.0, "rev-vdW-DF2": 1.0, "PBEsol": 1.0, "HSE06+D3(BJ)": 1.0}}, "notes_on_the_results": {"doubts": ["In r²SCAN+rVV10 the lowest site, saddle of the hop and other site 1 have partly filled or nearly touching levels, so the energy and moment there may depend on the cell and the k-mesh, and no polaron was sought.", "For the lowest site and saddle of the hop, the program warned in HSE06+D3(BJ) of excitonic instability.", "For the lowest site and saddle of the hop, the program warned in HSE06+D3(BJ) that the state's uneven filling of the k-points may be an artefact of exact exchange.", "In HSE06+D3(BJ) the lowest site and saddle of the hop have partly filled or nearly touching levels, so the energy and moment there may depend on the cell and the k-mesh, and no polaron was sought."]}, "run_times": ["r²SCAN+rVV10 scan of a sheet's lattice constant in the DFT code (3 atoms): 14 s on 8 vCPUs (AMD EPYC).", "r²SCAN+rVV10 relaxation of a clean slab (48 atoms): 58 s on 16 vCPUs (AMD EPYC).", "search for sites and paths on the learned potential PET-MAD-S v1.6.0 (49 atoms): 30 s on 8 vCPUs (Intel Xeon).", "r²SCAN+rVV10 single points that steer the search in the DFT code, 5 runs (49 atoms): 9 to 12 s each on one H100.", "search for sites and paths on the learned potential PET-MAD-S v1.6.0, corrected to the DFT points so far, 2 runs (49 atoms): 104 to 123 s each on 8 vCPUs (AMD EPYC, Intel Xeon).", "r²SCAN+rVV10 points that settle a minimum, and its search for lower states, in the DFT code, 2 runs (49 atoms): 30 to 32 s each on one H100.", "r²SCAN+rVV10 points that settle a saddle, and its search for lower states, in the DFT code (49 atoms): 30 s on one H100.", "r²SCAN+rVV10 single point of a clean slab, with the search for lower states, in the DFT code (48 atoms): 44 s on 16 vCPUs (AMD EPYC).", "r²SCAN+rVV10 states of a free atom in the DFT code (1 atoms): 26 s on 8 vCPUs (AMD EPYC).", "r²SCAN+rVV10 single point of a clean slab, for its band edges, in the DFT code (48 atoms): 8 s on one H200.", "r²SCAN+rVV10 single points for the adatom's vibrations in the DFT code, 2 runs (49 atoms): 15 to 17 s each on one H100.", "rev-vdW-DF2 scan of a sheet's lattice constant in the DFT code (3 atoms): 21 s on 8 vCPUs (AMD EPYC).", "rev-vdW-DF2 relaxation of a clean slab, 2 runs (48 atoms): 14 to 67 s each on 16 vCPUs (AMD EPYC).", "rev-vdW-DF2 single point of a clean slab, with the search for lower states, in the DFT code (48 atoms): 38 s on 16 vCPUs (AMD EPYC).", "rev-vdW-DF2 states of a free atom in the DFT code (1 atoms): 87 s on 8 vCPUs (Intel Xeon).", "rev-vdW-DF2 points that settle a minimum, and its search for lower states, in the DFT code, 2 runs (49 atoms): 27 to 28 s each on one H100.", "rev-vdW-DF2 points that settle a saddle, and its search for lower states, in the DFT code (49 atoms): 23 s on one H100.", "PBEsol scan of a sheet's lattice constant in the DFT code (3 atoms): 15 s on 8 vCPUs (AMD EPYC).", "PBEsol relaxation of a clean slab, 2 runs (48 atoms): 8 to 37 s each on 16 vCPUs (AMD EPYC).", "PBEsol single point of a clean slab, with the search for lower states, in the DFT code (48 atoms): 32 s on 16 vCPUs (AMD EPYC).", "PBEsol states of a free atom in the DFT code (1 atoms): 9 s on 8 vCPUs (AMD EPYC).", "PBEsol points that settle a minimum, and its search for lower states, in the DFT code, 2 runs (49 atoms): 23 to 24 s each on one H100.", "PBEsol points that settle a saddle, and its search for lower states, in the DFT code (49 atoms): 36 s on one H100.", "HSE06+D3(BJ) single point of a clean slab, with the search for lower states, in the DFT code (48 atoms): 22 s on one H200.", "HSE06+D3(BJ) states of a free atom in the DFT code (1 atoms): 36 s on 8 vCPUs (AMD EPYC).", "HSE06+D3(BJ) single point of a clean slab, for its band edges, in the DFT code (48 atoms): 8 s on one H200.", "HSE06+D3(BJ) single points, with the search for lower states, in the DFT code (49 atoms): 51 s on one H100."]}